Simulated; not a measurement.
{"formula": "Cs2LiCaI5", "space_group": "Cmc2_1", "property": "electric field gradients and quadrupole couplings", "method": {"name": "r²SCAN+rVV10", "program": "dft", "known_error": "In our tests on 74 crystals, 83 quadrupole couplings of various elements lay typically 10% from the measured ones, and within 25% four times in five, though small ones can be far off."}, "notes": ["The gradients are for atoms at rest. Vzz is the tensor's principal value of largest size. A coupling is the size of eQVzz/h, for the isotope's tabulated quadrupole moment Q (Stone, IAEA, INDC(NDS)-0833, 2021). A site's number counts its element's sites in the structure's order.", "Spin–orbit coupling is left out, which can move the gradients at and beside I. In our tests it moved some heavy elements' by next to nothing, and Bi's in Bi₂Se₃ by over half.", "The remaining notes are on the crystal's structure and ground state.", "The gap of a halide in r²SCAN+rVV10 is typically 25 to 35% too narrow, by our tests.", "With spin–orbit coupling a gap in r²SCAN+rVV10 is usually too narrow, so it needn't be nearer the real one than the gap without."], "caution": "Some of these results are doubtful; see the notes after them.", "values": {"sites": {"Cs1": {"Vzz_1e21_V_per_m2": -6.21, "asymmetry": 0.5, "isotope": "133Cs", "quadrupole_coupling_size_MHz": 0.515, "highest_NQR_line_MHz": 0.107}, "Cs2": {"Vzz_1e21_V_per_m2": 1.15, "asymmetry": 0.61, "isotope": "133Cs", "quadrupole_coupling_size_MHz": 0.096, "highest_NQR_line_MHz": 0.02}, "Li": {"Vzz_1e21_V_per_m2": 0.087, "asymmetry": 0.6, "isotope": "7Li", "quadrupole_coupling_size_MHz": 0.084, "highest_NQR_line_MHz": 0.045}, "Ca": {"Vzz_1e21_V_per_m2": -1.37, "asymmetry": 0.75, "isotope": "43Ca", "quadrupole_coupling_size_MHz": 1.36, "highest_NQR_line_MHz": 0.273}, "I1": {"Vzz_1e21_V_per_m2": -7.53, "asymmetry": 0.17, "Vzz_axis": "at 59° to its shortest bond (to Li)", "isotope": "127I", "quadrupole_coupling_size_MHz": 125, "highest_NQR_line_MHz": 37.4}, "I2": {"Vzz_1e21_V_per_m2": -11.9, "asymmetry": 0.75, "Vzz_axis": "along b", "isotope": "127I", "quadrupole_coupling_size_MHz": 198, "highest_NQR_line_MHz": 54.5}, "I3": {"Vzz_1e21_V_per_m2": 6.28, "asymmetry": 0.87, "Vzz_axis": "along a", "isotope": "127I", "quadrupole_coupling_size_MHz": 104, "highest_NQR_line_MHz": 28.2}, "I4": {"Vzz_1e21_V_per_m2": 8.3, "asymmetry": 0.64, "Vzz_axis": "at 13° to its shortest bond (to Ca)", "isotope": "127I", "quadrupole_coupling_size_MHz": 138, "highest_NQR_line_MHz": 38.7}, "I5": {"Vzz_1e21_V_per_m2": 6.69, "asymmetry": 0.55, "Vzz_axis": "towards a neighbouring Li", "isotope": "127I", "quadrupole_coupling_size_MHz": 111, "highest_NQR_line_MHz": 31.7}}}, "structure": {"cell": {"a": 4.764, "b": 21.79, "c": 15.074}, "sites": [["Cs", "4a", 0, 0.1093, 0], ["Cs", "4a", 0, 0.1287, 0.3773], ["Li", "4a", 0, 0.4361, 0.2409], ["Ca", "4a", 0, 0.2065, 0.6694], ["I", "4a", 0, 0.0631, 0.6433], ["I", "4a", 0, 0.2847, 0.0316], ["I", "4a", 0, 0.3096, 0.3101], ["I", "4a", 0, 0.3464, 0.6859], ["I", "4a", 0, 0.4991, 0.3929]], "relaxed_in": "r²SCAN+rVV10", "starting_structure": "a calculated one from the Alexandria database"}, "ground_state": {"method": "r²SCAN+rVV10", "program": "dft", "energy_above_hull_meV_per_atom": 15, "magnetic_order": "none"}, "notes_on_the_results": {"notes": ["By Löwdin's projections, I1's p orbital along the axis of Vzz holds 1.87 electrons, and the two across it 1.84 each on average; I2's p orbital along the axis of Vzz holds 1.83 electrons, and the two across it 1.79 each on average; I4's p orbital along the axis of Vzz holds 1.79 electrons, and the two across it 1.80 each on average. These counts move charge from anions to cations, so they compare only between sites with like neighbours, and to about 0.03 electron. In our tests an imbalance of under 0.2 electron followed the gradient poorly.", "Where the asymmetry is near 1, Vzz's sign and axis say little."]}, "run_times": {"this_property": ["r²SCAN+rVV10 single point with electric field gradients (18 atoms, 81 k-points): 40 s on 16 vCPUs (Intel Xeon).", "r²SCAN+rVV10 single point (18 atoms, 81 k-points): 78 s on 16 vCPUs (Intel Xeon).", "Together these used 31 vCPU-minutes."]}}